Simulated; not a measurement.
{"formula": "HfAgAu2", "space_group": "Pmmn", "property": "plasma frequency and Fermi velocity", "method": {"name": "r²SCAN", "program": "The DFT code and BoltzTraP2 26.3.1", "known_error": "In our tests on 28 metals, its plasma frequencies missed the measured ones by 13% in the median and were mostly too high, most of all in the magnets Fe and FeSn, at 1.7 and 2.6 times the measured."}, "notes": ["BoltzTraP2 interpolated the bands from 629 irreducible k-points. The sums over the Fermi surface are at 300 K, without spin–orbit coupling. The plasma frequency is Drude's, unscreened. All electrons are taken to have one mean free path λ, which isn't calculated. Correlations that make electrons heavier are left out."], "structure": {"origin_choice": 2, "cell": {"a": 4.787, "b": 6.213, "c": 4.831}, "sites": [["Hf", "2a", 0.25, 0.25, 0.1799], ["Ag", "2b", 0.25, 0.75, 0.1831], ["Au", "4e", 0.25, 0.5039, 0.6842]], "relaxed_in": "r²SCAN", "starting_structure": "a calculated one from the Alexandria database"}, "values": {"plasma_frequency_eV": 4.76, "rms_fermi_velocity_1e5_m_per_s": 6.08, "resistivity_times_mean_free_path_1e-16_ohm_m2": 14.2, "lowest_plasma_frequency_eV": 4.17, "highest_plasma_frequency_eV": 5.59, "resistivity_times_mean_free_path_along_best_axis_1e-16_ohm_m2": 10.3, "resistivity_times_mean_free_path_along_worst_axis_1e-16_ohm_m2": 17.6}, "ground_state": {"method": "r²SCAN", "program": "dft", "energy_above_hull_meV_per_atom": 52, "magnetic_order": "none"}, "notes_on_the_results": {"notes": ["The plasma frequency is 5.59 eV along b, 4.40 along c and 4.17 along a, with a root mean square of 4.76. On their own k-mesh, these sums have 0.42 states per eV and atom at the Fermi level.", "The resistivity times λ is 10.3 × 10⁻¹⁶ Ω m² along b, 17.3 along a and 17.6 along c, with a harmonic mean of 14.2."]}, "run_times": {"this_property": ["r²SCAN single point with band energies (8 atoms, 336 k-points, bands at 96 k-points): 18 s on 4 vCPUs (AMD EPYC).", "r²SCAN single point with band energies, 4 runs (8 atoms, 336 k-points): from 10 s (bands at 244 k-points) to 18 s (bands at 320 k-points) on 16 vCPUs (AMD EPYC), summing to 59 s.", "BoltzTraP2, band interpolation and Boltzmann transport, 3 runs (8 atoms, 6 bands): from 5 s (96 irreducible k-points) to 7 s (629 irreducible k-points) on 4 vCPUs (Intel Xeon), summing to 18 s.", "Together these used 18 vCPU-minutes."]}}